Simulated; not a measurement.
{"formula": "CaAg2P4O12", "space_group": "P4/nbm", "property": "electric field gradients and quadrupole couplings", "method": {"name": "r²SCAN", "program": "dft", "known_error": "In our tests on 74 crystals, 83 quadrupole couplings of various elements lay typically 10% from the measured ones, and within 25% four times in five, though small ones can be far off."}, "notes": ["The gradients are for atoms at rest. Vzz is the tensor's principal value of largest size. A coupling is the size of eQVzz/h, for the isotope's tabulated quadrupole moment Q (Stone, IAEA, INDC(NDS)-0833, 2021). A site's number counts its element's sites in the structure's order.", "The remaining notes are on the crystal's structure and ground state.", "r²SCAN puts Cu's and Ag's filled d levels too high, so such a compound's gap is typically 0.8 to 1.5 eV too narrow, and can close."], "values": {"sites": {"Ag": {"Vzz_1e21_V_per_m2": 9.36, "asymmetry": 0.49}, "Ca": {"Vzz_1e21_V_per_m2": 0.074, "asymmetry": 0.0, "isotope": "43Ca", "quadrupole_coupling_size_MHz": 0.073, "highest_NQR_line_MHz": 0.016}, "P": {"Vzz_1e21_V_per_m2": -7.82, "asymmetry": 0.65}, "O1": {"Vzz_1e21_V_per_m2": 13.5, "asymmetry": 0.33, "Vzz_axis": "at right angles to c", "isotope": "17O", "quadrupole_coupling_size_MHz": 8.39, "highest_NQR_line_MHz": 2.46}, "O2": {"Vzz_1e21_V_per_m2": 8.85, "asymmetry": 0.27, "Vzz_axis": "towards a neighbouring P", "isotope": "17O", "quadrupole_coupling_size_MHz": 5.48, "highest_NQR_line_MHz": 1.62}}}, "structure": {"origin_choice": 2, "cell": {"a": 9.749, "c": 5.082}, "sites": [["Ag", "4e", 0, 0, 0], ["Ca", "2a", 0.25, 0.25, 0], ["P", "8l", 0.532, 0.25, 0.5], ["O", "8m", 0.1362, 0.8638, 0.3855], ["O", "16n", 0.0443, 0.1956, 0.2691]], "relaxed_in": "r²SCAN", "starting_structure": "a guess, made by putting other elements into another crystal's structure, and relaxing or resizing it with learned potentials"}, "ground_state": {"method": "r²SCAN", "program": "dft", "energy_above_hull_meV_per_atom": 7, "magnetic_order": "none"}, "notes_on_the_results": {"notes": ["By Löwdin's projections, O1's p orbital along the axis of Vzz holds 1.48 electrons, and the two across it 1.81 each on average; O2's p orbital along the axis of Vzz holds 1.56 electrons, and the two across it 1.77 each on average. These counts move charge from anions to cations, so they compare only between sites with like neighbours, and to about 0.03 electron. In our tests such counts followed large changes of a gradient, but not always those of about 10%."]}, "run_times": {"this_property": ["r²SCAN single point with electric field gradients (38 atoms, 80 k-points): 13 s on 16 vCPUs (AMD EPYC).", "r²SCAN single point (38 atoms, 80 k-points): 16 s on 16 vCPUs (AMD EPYC).", "Together these used 7.7 vCPU-minutes."]}}